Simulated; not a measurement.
{"formula": "ThCoSn", "space_group": "P-62m", "property": "orbital make-up of the electronic states", "method": {"name": "r²SCAN, with Löwdin's projections of the states", "program": "our DFT code", "known_error": "In our tests on 61 crystals, our DFT code and VASP agreed within 0.05 eV on a centre and 1 point on a share nine times in ten, but another choice of orbitals often changes a share by 10 to 60% of itself, and typically moves a centre by 0.1 eV, or by 0.3 for an early metal's d and 0.7 for a metal's p."}, "notes": ["Our DFT code projects the states on free atoms' orbitals, made orthogonal by Löwdin's method, and our own script averages over energy, so counts and shares are approximate.", "A shell's centre is the mean energy of the middle 80% of its filled states, over all its element's atoms, and its marks are the means around their 10% and 90% points. Its count includes its share of the bonds, so a formally empty shell has one too.", "Energies are from the Fermi level, and states are counted down to −12 eV, or −17 for Th 6d, Sn 5s and Sn 5p. A shell may have gaps between its marks, so its centre is a mean and needn't be a level. Weight in a distant band can pull a mark far out, and the centre too.", "Densities of states are of both spins, and are converged to about 5%, except beside narrow peaks and in dips. Those at the Fermi level are averaged over about 0.1 eV, so beside a steep edge they take in its tail.", "The rest of the states lies in shells that aren't named, such as most elements' outer s, or in no orbital, as between the atoms. Most metals' empty p shells aren't projected on, so their neighbours' counts and shares take in part of that weight.", "The d shell of Th is wide enough to take in part of the neighbours' states, so its weight in the filled states and at the Fermi level can be too high.", "The f shell of Th is empty in the free atom, so its count is mixed in from other states, and its weight in the filled states and at the Fermi level depends much on the projection.", "These states are calculated without spin–orbit coupling, which would split Sn 5p, Th 5f and Th 6d."], "structure": {"cell": {"a": 7.339, "c": 4.053}, "sites": [["Th", "3f", 0.4142, 0, 0], ["Co", "1a", 0, 0, 0], ["Co", "2d", "1/3", "2/3", 0.5], ["Sn", "3g", 0.7523, 0, 0.5]], "relaxed_in": "r²SCAN", "starting_structure": "a calculated one from the Materials Project"}, "values": {"filled_shells": {"Th 6d": {"electrons_per_atom": 2.9, "centre_eV": -2.66, "lower_mark_eV": -6.3, "upper_mark_eV": -0.8}, "Th 5f": {"electrons_per_atom": 0.6, "centre_eV": -1.57, "lower_mark_eV": -3.6, "upper_mark_eV": -0.5}, "Co 3d": {"electrons_per_atom": 8.0, "centre_eV": -1.57, "lower_mark_eV": -2.7, "upper_mark_eV": -0.8}, "Sn 5s": {"electrons_per_atom": 1.3, "centre_eV": -7.98, "lower_mark_eV": -9.8, "upper_mark_eV": -4.6}, "Sn 5p": {"electrons_per_atom": 2.7, "centre_eV": -3.1, "lower_mark_eV": -5.6, "upper_mark_eV": -1.0}}, "states_at_the_fermi_level_per_eV_per_atom": 0.27, "mean_states_per_eV_per_atom_in_ranges_from_the_fermi_level": {"−1.5 to 0 eV": 1.24, "−0.3 to 0 eV": 0.28, "0 to 0.3 eV": 0.51, "0 to 1.5 eV": 0.81}, "shares_at_the_fermi_level_percent": {"Th 6d": 35, "Co 3d": 34, "Sn 5p": 9, "Th 5f": 8, "Sn 5s": 2, "the rest": 12}, "states_at_the_fermi_level_per_eV_per_atom_of_its_element": {"Th 6d": 0.28, "Th 5f": 0.066, "Co 3d": 0.28, "Sn 5s": 0.012, "Sn 5p": 0.073}}, "ground_state": {"method": "r²SCAN", "program": "our DFT code", "energy_above_hull_meV_per_atom": 0, "magnetic_order": "none"}, "notes_on_the_results": {"notes": ["Within 1.5 eV of the Fermi level the density of states, per eV and atom and averaged over about 0.1 eV, is highest (3.18) at −1.45 eV. It stays above half of that from −2.03 to −1.23 eV, which reaches beyond those 1.5 eV. Within 1.5 eV of the Fermi level it is lowest (0.25) at −0.05 eV."]}, "run_times": {"this_property": ["Our DFT code, r²SCAN single point with density of states (9 atoms, 324 k-points, 1,936-point k-mesh for the density of states): 38 s on 16 vCPUs (AMD EPYC)."]}}